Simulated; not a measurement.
{"formula": "LaPtGe", "space_group": "Imm2", "property": "Bader charges", "method": {"name": "r²SCAN, with Bader's analysis of the density", "program": "our DFT code", "known_error": "In our tests on over 100 crystals, our DFT code's and VASP's mean charges of an element differed by 0.01 e in the median, and by about 0.3 e at most, in perchlorates, where our DFT code's match a calculation with all the electrons."}, "notes": ["A Bader charge is not an oxidation state: in a salt it's usually smaller, and in an alloy it also counts how the atoms share the space.", "Our own script averages the atoms' charges, and gives any maximum of the density on a bond between two like atoms of a non-metal or metalloid to those atoms.", "Electrons between the atoms, as in an electride, count as an atom's unless the density has a maximum there.", "The values leave out spin–orbit coupling."], "caution": "The crystal's structure or ground state is in some doubt; see the notes after the results.", "values": {"mean_charges_e": {"La": 1.57, "Pt": -1.25, "Ge": -0.32}, "mean_basin_volumes_Å3": {"La": 20.8, "Pt": 25.1, "Ge": 19.4}}, "structure": {"cell": {"a": 4.522, "b": 7.508, "c": 7.692}, "sites": [["La", "2a", 0, 0, 0], ["La", "2b", 0, 0.5, 0.073], ["Pt", "4d", 0, 0.2187, 0.3663], ["Ge", "4d", 0, 0.3069, 0.7015]], "relaxed_in": "r²SCAN", "starting_structure": "a calculated one from the Alexandria database"}, "ground_state": {"method": "r²SCAN", "program": "our DFT code", "energy_above_hull_meV_per_atom": 24, "magnetic_order": "none"}, "notes_on_the_results": {"notes": ["The remaining notes are on the crystal's structure and ground state.", "The crystal lies 24 meV per atom above another structure of this formula, one from the Materials Project in space group I4_1md."]}, "run_times": {"this_property": ["Our DFT code, r²SCAN single point with Bader charges (6 atoms, 768 k-points): 40 s on 4 vCPUs (AMD EPYC)."]}}